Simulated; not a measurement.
{"formula": "TaNi5Zn2", "space_group": "I4/mmm", "property": "plasma frequency and Fermi velocity", "method": {"name": "r²SCAN", "program": "The DFT code and BoltzTraP2 26.3.1", "known_error": "In our tests on 28 metals, its plasma frequencies missed the measured ones by 13% in the median and were mostly too high, most of all in the magnets Fe and FeSn, at 1.7 and 2.6 times the measured."}, "notes": ["BoltzTraP2 interpolated the bands from 1368 irreducible k-points. The sums over the Fermi surface are at 300 K, without spin–orbit coupling. The plasma frequency is Drude's, unscreened. All electrons are taken to have one mean free path λ, which isn't calculated. Correlations that make electrons heavier are left out."], "structure": {"cell": {"a": 3.665, "c": 14.05}, "sites": [["Ta", "2a", 0, 0, 0], ["Ni", "2b", 0, 0, 0.5], ["Ni", "8g", 0, 0.5, 0.126], ["Zn", "4e", 0, 0, 0.253]], "relaxed_in": "r²SCAN", "starting_structure": "a calculated one from the Alexandria database"}, "values": {"plasma_frequency_eV": 3.13, "rms_fermi_velocity_1e5_m_per_s": 3.79, "resistivity_times_mean_free_path_1e-16_ohm_m2": 20.2, "lowest_plasma_frequency_eV": 2.73, "highest_plasma_frequency_eV": 3.31, "resistivity_times_mean_free_path_along_best_axis_1e-16_ohm_m2": 17.4, "resistivity_times_mean_free_path_along_worst_axis_1e-16_ohm_m2": 29.7}, "ground_state": {"method": "r²SCAN", "program": "dft", "energy_above_hull_meV_per_atom": 0, "magnetic_order": "none"}, "notes_on_the_results": {"notes": ["The plasma frequency is 3.31 eV in the ab plane and 2.73 along c, with a root mean square of 3.13. On their own k-mesh, these sums have 0.31 states per eV and atom at the Fermi level.", "The resistivity times λ is 17.4 × 10⁻¹⁶ Ω m² in the ab plane and 29.7 along c, with a harmonic mean of 20.2."]}, "run_times": {"this_property": ["r²SCAN single point with band energies, 2 runs (8 atoms, 512 k-points): 13 s (bands at 87 k-points) and 26 s (bands at 212 k-points) on 4 vCPUs (AMD EPYC).", "r²SCAN single point with band energies, 5 runs (8 atoms, 512 k-points): from 9 s (bands at 320 k-points) to 20 s (bands at 1,368 k-points) on 16 vCPUs (AMD EPYC), summing to 63 s.", "BoltzTraP2, band interpolation and Boltzmann transport, 4 runs (8 atoms, 6 bands): from 5 s (87 irreducible k-points) to 17 s (1,368 irreducible k-points) on 4 vCPUs (Intel Xeon), summing to 38 s.", "Together these used 22 vCPU-minutes."]}}